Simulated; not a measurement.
{"formula": "FrHfCl14", "space_group": "P1", "property": "electric field gradients and quadrupole couplings", "method": {"name": "r²SCAN+rVV10", "program": "dft", "known_error": "In our tests on 74 crystals, none a known magnet or with a U, 83 quadrupole couplings lay typically 10% from the measured ones, but small ones can be far off, and in four salts with nearly degenerate d orbitals Fe's Mössbauer splittings were mostly 1.6 to 3 times too large."}, "notes": ["The gradients are for atoms at rest. Vzz is the tensor's principal value of largest size. A coupling is the size of eQVzz/h, for the isotope's tabulated quadrupole moment Q (Stone, IAEA, INDC(NDS)-0833, 2021). A site's number counts its element's sites in the structure's order.", "Spin–orbit coupling is left out, which can move the gradients at and beside Hf. In our tests it moved some heavy elements' by next to nothing, and Bi's in Bi₂Se₃ by over half.", "We haven't compared a gradient at Fr with measurement, so the known error doesn't cover it.", "The gradients are those of the magnetic state, whose order, uneven filling of the orbitals or slight distortion can give a site a gradient or an asymmetry that the structure's symmetry forbids. Where it makes a site's atoms differ, the largest is given. An NQR line leaves out the hyperfine field of that order, which would split it.", "The remaining notes are on the crystal's structure and ground state.", "Nearly all the compounds of Fr from which the hull is built are copies of like elements' compounds, so a missing competing phase is likelier than usual.", "Without a U, r²SCAN+rVV10 can turn an insulating oxide or halide with moments into a metal.", "r²SCAN+rVV10 can give a metal moments that are too large, or that the real one lacks, and can choose the wrong order."], "caution": "Some of these results are doubtful; see the notes after them.", "structure": {"cell": {"a": 9.145, "b": 8.503, "c": 8.325, "alpha": 96.69, "beta": 116.22, "gamma": 115.98}, "sites": [["Fr", "1a", 0, 0, 0], ["Hf", "1a", 0.3733, 0.7709, 1.0082], ["Cl", "1a", 0.0921, 0.5026, 0.3103], ["Cl", "1a", 0.2535, 0.4447, 0.9785], ["Cl", "1a", 0.2359, 1.197, 0.7015], ["Cl", "1a", 0.2625, 0.8053, 0.2294], ["Cl", "1a", 0.5393, 0.3564, 0.3654], ["Cl", "1a", 0.4966, 0.759, 0.808], ["Cl", "1a", 0.5013, 0.1106, 0.066], ["Cl", "1a", 0.5323, 0.52, 0.5547], ["Cl", "1a", 0.7536, 0.2653, 0.8271], ["Cl", "1a", 0.6909, 0.8711, 0.3033], ["Cl", "1a", 0.7323, 1.1072, 0.6069], ["Cl", "1a", 0.9516, 0.2683, 0.3531], ["Cl", "1a", 1.0648, 0.6893, 0.7402], ["Cl", "1a", 1.2382, 1.0249, 0.516]], "relaxed_in": "r²SCAN+rVV10", "starting_structure": "a guess, made by putting other elements into another crystal's structure, with its cell estimated from like compounds, by learned potentials and a fit to DFT's volumes"}, "values": {"sites": {"Fr": {"Vzz_1e21_V_per_m2": -8.36, "asymmetry": 0.39}, "Hf": {"Vzz_1e21_V_per_m2": -4.44, "asymmetry": 0.6, "isotope": "177Hf", "quadrupole_coupling_size_MHz": 362, "highest_NQR_line_MHz": 74.6}, "Cl1": {"Vzz_1e21_V_per_m2": 51.4, "asymmetry": 0.23, "Vzz_axis": "towards a neighbouring Cl", "isotope": "35Cl", "quadrupole_coupling_size_MHz": 102, "highest_NQR_line_MHz": 51.2}, "Cl2": {"Vzz_1e21_V_per_m2": 6.58, "asymmetry": 0.61, "Vzz_axis": "at 17° to its shortest bond (to Hf)", "isotope": "35Cl", "quadrupole_coupling_size_MHz": 13.0, "highest_NQR_line_MHz": 6.89}, "Cl3": {"Vzz_1e21_V_per_m2": 51.5, "asymmetry": 0.17, "Vzz_axis": "towards a neighbouring Cl", "isotope": "35Cl", "quadrupole_coupling_size_MHz": 102, "highest_NQR_line_MHz": 51.1}, "Cl4": {"Vzz_1e21_V_per_m2": 6.7, "asymmetry": 0.71, "Vzz_axis": "at 15° to its shortest bond (to Hf)", "isotope": "35Cl", "quadrupole_coupling_size_MHz": 13.2, "highest_NQR_line_MHz": 7.15}, "Cl5": {"Vzz_1e21_V_per_m2": 53.3, "asymmetry": 0.08, "Vzz_axis": "towards a neighbouring Cl", "isotope": "35Cl", "quadrupole_coupling_size_MHz": 105, "highest_NQR_line_MHz": 52.7}, "Cl6": {"Vzz_1e21_V_per_m2": 6.89, "asymmetry": 0.15, "Vzz_axis": "towards a neighbouring Hf", "isotope": "35Cl", "quadrupole_coupling_size_MHz": 13.6, "highest_NQR_line_MHz": 6.83}, "Cl7": {"Vzz_1e21_V_per_m2": -5.34, "asymmetry": 0.23, "Vzz_axis": "at 79° to its shortest bond (to Hf)", "isotope": "35Cl", "quadrupole_coupling_size_MHz": 10.6, "highest_NQR_line_MHz": 5.32}, "Cl8": {"Vzz_1e21_V_per_m2": 50.8, "asymmetry": 0.08, "Vzz_axis": "towards a neighbouring Cl", "isotope": "35Cl", "quadrupole_coupling_size_MHz": 100, "highest_NQR_line_MHz": 50.2}, "Cl9": {"Vzz_1e21_V_per_m2": 49.2, "asymmetry": 0.06, "Vzz_axis": "towards a neighbouring Cl", "isotope": "35Cl", "quadrupole_coupling_size_MHz": 97.1, "highest_NQR_line_MHz": 48.6}, "Cl10": {"Vzz_1e21_V_per_m2": 4.56, "asymmetry": 0.74, "Vzz_axis": "at 23° to its shortest bond (to Hf)", "isotope": "35Cl", "quadrupole_coupling_size_MHz": 9.0, "highest_NQR_line_MHz": 4.89}, "Cl11": {"Vzz_1e21_V_per_m2": 55.4, "asymmetry": 0.04, "Vzz_axis": "towards a neighbouring Cl", "isotope": "35Cl", "quadrupole_coupling_size_MHz": 109, "highest_NQR_line_MHz": 54.7}, "Cl12": {"Vzz_1e21_V_per_m2": 45.0, "asymmetry": 0.28, "Vzz_axis": "towards a neighbouring Cl", "isotope": "35Cl", "quadrupole_coupling_size_MHz": 88.8, "highest_NQR_line_MHz": 45.0}, "Cl13": {"Vzz_1e21_V_per_m2": 4.74, "asymmetry": 0.47, "Vzz_axis": "towards a neighbouring Hf", "isotope": "35Cl", "quadrupole_coupling_size_MHz": 9.37, "highest_NQR_line_MHz": 4.85}, "Cl14": {"Vzz_1e21_V_per_m2": 50.9, "asymmetry": 0.12, "Vzz_axis": "towards a neighbouring Cl", "isotope": "35Cl", "quadrupole_coupling_size_MHz": 101, "highest_NQR_line_MHz": 50.4}}}, "ground_state": {"method": "r²SCAN+rVV10", "program": "dft", "energy_above_hull_meV_per_atom": 81, "magnetic_order": "ferromagnetic"}, "notes_on_the_results": {"notes": ["By Löwdin's projections, Cl11's p orbital along the axis of Vzz holds 1.06 electrons, and the two across it 1.96 each on average; Cl3's p orbital along the axis of Vzz holds 1.09 electrons, and the two across it 1.93 each on average; Cl5's p orbital along the axis of Vzz holds 1.08 electrons, and the two across it 1.96 each on average. These counts move charge from anions to cations, so they compare only between sites with like neighbours, and to about 0.03 electron. In our tests such counts followed large changes of a gradient, but not always those of about 10%.", "At Fr and Hf, a coarser mesh of k-points may change the gradient by up to a quarter, or by 0.04 × 10²¹ V/m² where it is small.", "The remaining notes are on the crystal's structure and ground state.", "The crystal's relaxation moved far from the starting structure.", "The crystal's strongest bonds, judged by their lengths, formed layers before its relaxation, and now form a three-dimensional network.", "The ground state's Fermi level lies about 0.2 eV below a gap of about 2.7 eV, with 1 hole between them for every 16 atoms."]}, "run_times": {"this_property": ["r²SCAN+rVV10 single point with electric field gradients, 2 runs (16 atoms, spin-polarised): 7.9 min (448 k-points) and 8.8 min (6×6×6 k-mesh) on 16 vCPUs (Intel Xeon).", "r²SCAN+rVV10 single point (16 atoms, 6×6×6 k-mesh, spin-polarised): 8.4 min on 16 vCPUs (Intel Xeon).", "Together these used 6.7 vCPU-hours."]}}